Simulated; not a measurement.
{"formula": "CaPdAs", "space_group": "I4_1md", "property": "Bader charges", "method": {"name": "r²SCAN, with Bader's analysis of the density", "program": "our DFT code", "known_error": "In our tests on over 100 crystals, our DFT code's and VASP's mean charges of an element differed by 0.01 e in the median, and by about 0.3 e at most, in perchlorates, where our DFT code's match a calculation with all the electrons."}, "notes": ["A Bader charge is not an oxidation state: in a salt it's usually smaller, and in an alloy it also counts how the atoms share the space.", "Our own script averages the atoms' charges, and gives any maximum of the density on a bond between two like atoms of a non-metal or metalloid to those atoms.", "Electrons between the atoms, as in an electride, count as an atom's unless the density has a maximum there."], "values": {"mean_charges_e": {"Ca": 1.46, "Pd": -0.67, "As": -0.79}, "mean_basin_volumes_Å3": {"Ca": 13.9, "Pd": 24.3, "As": 25.9}}, "structure": {"cell": {"a": 4.138, "c": 14.964}, "sites": [["Ca", "4a", 0, 0, 0], ["Pd", "4a", 0, 0, 0.4173], ["As", "4a", 0, 0, 0.5804]], "relaxed_in": "r²SCAN", "starting_structure": "a calculated one from the Open Quantum Materials Database"}, "ground_state": {"method": "r²SCAN", "program": "our DFT code", "energy_above_hull_meV_per_atom": 0, "magnetic_order": "none"}, "run_times": {"this_property": ["Our DFT code, r²SCAN single point with Bader charges (6 atoms, 800 k-points): 37 s on 4 vCPUs (Intel Xeon)."]}}